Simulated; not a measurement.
{"material": "amorphous SiO₂/largely crystalline HfO₂ with an oxide layer of 50% B and 50% Mo", "family": "dipole layers between amorphous silica and largely crystalline hafnia", "design": {"dopant": "Mo", "codopant": "B", "share": 50}, "added_cations_1e14_per_cm2": {"B": 3.63, "Mo": 3.63}, "method": "Learned potentials made this structure. NEP89 quenched the two films, and PET-MAD relaxed them, and then, with every mass set to 25 u, melted the middle of the stack at 5000 K, held it at 3200 K for 4.5 ps, cooled it to 1400 K in 9 ps and then to 100 K, and relaxed it. r²SCAN at 500 eV (PAW, Γ point, dipole correction) then relaxed it for up to 12 steps, towards 0.12 eV/Å. Atoms tagged 0 stayed where the potentials put them, and those tagged 2 moved as one body. The undoped stacks' and crystalline oxides' values were calculated beforehand in the DFT code, with the same PAW files. A threshold shift is the vacuum step of a blank, which is the same stack with a layer of HfO₂, less this stack's.", "check_against_measurements": "This method missed its check: for six elements, differences between mean shifts were 0.32 V off, where 0.25 was allowed and predicting no change gives 0.44. That supports a large change's direction, and not its size. The other quantities are unchecked. No measured shift was compared for B. No measured shift was compared for Mo.", "limits": "There is no silicon channel, gate metal or fixed charge, and the layer was put at the interface by hand. The potentials have no explicit long-range electrostatics. PET-MAD's energies favour large dipoles more than r²SCAN's do, so it probably exaggerates differences between layers. The slab's free faces can set its gap. The melt's height is fixed by an assumed volume for each oxide, which the added thickness mostly repeats.", "note": "This is one small glass. Its step scatters from glass to glass by 0.6 to 1.2 V, depending on the layer, so only the mean of many is a prediction. A state's shares are as the DFT code divides it among the atoms, and another division would give other shares.", "zero_of_the_shifts": "The blank only adds HfO₂ to HfO₂, which should shift nothing, yet its vacuum step lies 0.26 ± 0.05 V from that of the stack with no layer, for an unknown cause. So the zero of these shifts is unsure by about that much, and those from the blank were mostly more negative than the measured ones. This layer's mean shift is negative from the blank and positive from the stack with no layer, so the calculation doesn't show which way it moves a threshold.", "threshold_shift_of_all_cells_V": {"mean": -0.224, "standard_error": 0.072, "cells": 122, "mean_from_the_stack_with_no_layer": 0.048}, "r2SCAN": {"vacuum_step_hafnia_less_silica_eV": -1.232, "slab_gap_eV": 2.551, "highest_filled_state_shares": {"O": 0.95, "Si": 0.0, "Hf": 0.05, "B": 0.0, "Mo": 0.0}, "lowest_empty_state_shares": {"O": 0.35, "Si": 0.0, "Hf": 0.05, "B": 0.0, "Mo": 0.6}, "threshold_shift_V": 0.347, "largest_force_left_eV_per_angstrom": 0.111, "dopants": {"B": {"effective_coordination_number": 2.96, "oxygen_bond_angstrom": 1.366, "share_of_its_oxygens_on_Si": 0.22, "share_of_its_oxygens_on_Hf": 0.33}, "Mo": {"effective_coordination_number": 3.79, "oxygen_bond_angstrom": 1.785, "share_of_its_oxygens_on_Si": 0.0, "share_of_its_oxygens_on_Hf": 0.59}}, "Si_O_Si_bridges": 47, "oxygens_on_one_Si": 2, "O_O_bonds": 0}, "structure_from_the_learned_potentials": {"cell_angstrom": [10.5, 10.5, 30.0], "elements": "O Si O O O O Si O O O Si O O Si O O Si Si Si O O Si O O O Si Si O Si O O O Si O O Si Si O O Si O Si O Si O O O O Si Si O O Si O O Si O O Si O O O O O O O Si O O O Si O O O Hf O O O O O Hf O O Hf O O Hf O O O Hf O O O Hf O O O Hf O Hf O O O O O O O O O O O Hf O O Hf Hf Hf O O Hf O O Hf Hf Hf Hf Hf Hf Hf O O O Hf Hf Hf O O O O O O Hf O O B Mo B O Mo O O O O O O O O O O Mo O Mo O O O O O B B", "tags": "01001000101100110111010010110011010010011000100000010010000101110110111111221222111211221221211221211122211212222211212222212122211111112111121211111111111111111111111111", "positions_angstrom": [[7.891, 5.193, 6.512], [9.259, 2.077, 10.715], [6.822, 0.282, 8.242], [1.609, 0.13, 8.193], [1.957, 1.485, 10.435], [0.536, 1.276, 6.071], [8.693, 3.921, 7.176], [8.406, 7.182, 8.214], [0.266, 10.19, 12.172], [0.491, 7.145, 8.106], [8.832, 4.796, 10.241], [7.819, 1.84, 10.046], [2.058, 3.404, 5.562], [9.74, 7.282, 9.152], [9.693, 6.154, 10.304], [6.552, 7.118, 11.996], [4.563, 2.6, 8.451], [2.455, 7.63, 11.679], [3.417, 4.858, 11.643], [7.32, 5.006, 10.699], [5.439, 8.671, 7.945], [10.158, 8.811, 11.584], [3.94, 5.146, 5.424], [1.858, 6.798, 5.833], [3.109, 5.035, 10.04], [4.308, 0.776, 6.122], [6.04, 5.884, 11.095], [0.878, 7.812, 11.982], [6.03, 9.64, 9.096], [7.02, 7.79, 6.039], [6.004, 9.632, 12.363], [6.731, 10.242, 17.149], [7.302, 1.797, 8.508], [9.962, 8.675, 9.966], [4.41, 7.724, 5.678], [0.564, 7.515, 6.51], [7.108, 8.612, 11.701], [9.622, 7.086, 5.882], [4.414, 2.258, 5.373], [3.248, 2.06, 11.201], [9.256, 1.455, 12.207], [1.221, 1.483, 8.995], [6.127, 2.892, 8.549], [3.434, 6.524, 6.16], [3.946, 0.92, 12.114], [3.928, 3.719, 7.496], [5.436, 10.142, 5.765], [4.317, 1.161, 7.714], [8.194, 6.815, 6.633], [3.628, 3.622, 5.907], [8.135, 2.38, 7.224], [1.383, 5.89, 19.075], [0.884, 2.815, 6.492], [3.536, 6.479, 7.769], [10.187, 1.492, 9.516], [1.424, 10.497, 6.571], [8.848, 4.271, 8.737], [2.868, 0.084, 5.834], [5.616, 8.594, 6.329], [9.566, 3.634, 11.073], [0.703, 9.109, 6.252], [8.654, 8.657, 12.208], [2.891, 3.386, 12.084], [4.796, 10.048, 10.083], [10.112, 3.799, 6.403], [4.178, 2.548, 9.992], [3.666, 6.407, 9.352], [1.507, 2.741, 8.008], [5.241, 6.482, 9.8], [7.098, 8.924, 10.097], [4.538, 9.955, 11.704], [2.786, 7.568, 10.075], [6.593, 8.61, 20.798], [1.074, 3.26, 18.588], [10.075, 0.579, 23.097], [8.328, 9.962, 22.81], [2.952, 9.782, 17.441], [6.576, 9.64, 24.622], [8.326, 7.239, 22.618], [8.323, 1.989, 22.611], [9.986, 4.751, 19.287], [6.235, 4.698, 17.048], [0.593, 8.258, 18.451], [4.824, 8.493, 24.199], [10.111, 8.625, 20.73], [4.854, 6.132, 19.057], [1.324, 8.495, 24.203], [1.324, 4.716, 22.813], [6.62, 3.369, 20.76], [4.824, 9.963, 22.808], [8.324, 3.24, 24.197], [8.324, 0.853, 19.058], [8.325, 4.714, 22.811], [8.072, 4.425, 15.439], [8.314, 7.464, 20.498], [3.076, 1.948, 24.566], [3.079, 7.199, 24.575], [4.877, 3.614, 19.053], [6.575, 5.828, 23.102], [2.944, 3.367, 20.643], [9.971, 10.026, 19.19], [8.273, 8.84, 18.977], [4.822, 4.715, 22.811], [6.571, 7.2, 24.57], [6.574, 1.948, 24.564], [3.095, 6.201, 20.985], [8.135, 9.953, 14.762], [4.821, 7.24, 22.615], [10.07, 6.064, 20.94], [4.822, 1.989, 22.611], [10.071, 1.946, 24.569], [1.324, 9.964, 22.81], [3.074, 0.579, 23.096], [1.321, 7.242, 22.62], [0.18, 1.036, 14.087], [8.339, 2.247, 20.497], [8.326, 8.492, 24.201], [1.318, 3.801, 16.682], [3.073, 9.641, 24.623], [1.321, 1.991, 22.613], [4.823, 3.24, 24.196], [10.076, 9.639, 24.626], [10.072, 7.197, 24.579], [1.232, 7.395, 20.468], [10.074, 5.83, 23.104], [1.324, 2.058, 20.458], [1.323, 3.242, 24.199], [6.576, 0.577, 23.095], [3.073, 5.83, 23.103], [6.637, 10.044, 19.29], [10.082, 0.815, 20.911], [8.33, 3.588, 18.906], [6.503, 0.844, 20.909], [6.612, 4.783, 19.228], [4.86, 7.501, 20.505], [4.817, 2.236, 20.524], [6.574, 4.388, 24.624], [8.357, 6.079, 19.023], [1.289, 1.936, 15.989], [3.155, 4.512, 17.303], [1.883, 6.796, 16.18], [10.074, 4.387, 24.626], [3.25, 4.884, 19.352], [3.072, 4.388, 24.626], [3.438, 8.84, 12.176], [6.76, 4.597, 15.807], [4.333, 3.929, 15.873], [0.358, 1.974, 15.03], [2.845, 8.663, 20.232], [3.286, 10.133, 19.033], [9.695, 10.352, 17.049], [1.429, 0.437, 19.135], [5.76, 4.56, 14.819], [6.571, 6.092, 20.928], [10.345, 5.159, 17.151], [4.64, 2.305, 16.123], [10.142, 3.326, 20.722], [3.124, 0.864, 20.949], [10.085, 3.199, 15.124], [8.088, 2.097, 15.831], [8.164, 0.247, 16.241], [4.897, 8.947, 19.034], [0.431, 7.021, 17.035], [5.022, 4.917, 11.894], [4.696, 0.882, 18.933], [2.849, 3.978, 14.942], [2.802, 6.181, 12.364], [9.82, 7.681, 15.962], [8.726, 3.241, 15.455], [10.212, 0.729, 12.839]]}, "structure_after_r2SCAN": {"cell_angstrom": [10.5, 10.5, 30.0], "elements": "O Si O O O O Si O O O Si O O Si O O Si Si Si O O Si O O O Si Si O Si O O O Si O O Si Si O O Si O Si O Si O O O O Si Si O O Si O O Si O O Si O O O O O O O Si O O O Si O O O Hf O O O O O Hf O O Hf O O Hf O O O Hf O O O Hf O O O Hf O Hf O O O O O O O O O O O Hf O O Hf Hf Hf O O Hf O O Hf Hf Hf Hf Hf Hf Hf O O O Hf Hf Hf O O O O O O Hf O O B Mo B O Mo O O O O O O O O O O Mo O Mo O O O O O B B", "tags": "01001000101100110111010010110011010010011000100000010010000101110110111111221222111211221221211221211122211212222211212222212122211111112111121211111111111111111111111111", "positions_angstrom": [[7.891, 5.193, 6.512], [9.261, 2.079, 10.714], [6.822, 0.282, 8.242], [1.609, 0.13, 8.193], [1.961, 1.486, 10.433], [0.536, 1.276, 6.071], [8.693, 3.921, 7.176], [8.406, 7.182, 8.214], [0.282, 10.175, 12.127], [0.491, 7.145, 8.106], [8.832, 4.796, 10.241], [7.819, 1.84, 10.048], [2.058, 3.404, 5.562], [9.74, 7.282, 9.152], [9.693, 6.154, 10.302], [6.543, 7.118, 11.99], [4.563, 2.6, 8.451], [2.458, 7.628, 11.672], [3.414, 4.854, 11.637], [7.321, 5.005, 10.701], [5.439, 8.671, 7.945], [10.16, 8.797, 11.57], [3.94, 5.146, 5.424], [1.858, 6.798, 5.833], [3.104, 5.03, 10.036], [4.308, 0.776, 6.122], [6.037, 5.878, 11.094], [0.876, 7.795, 11.969], [6.03, 9.64, 9.096], [7.02, 7.79, 6.039], [6.008, 9.632, 12.358], [6.881, 10.196, 17.088], [7.302, 1.797, 8.508], [9.959, 8.677, 9.955], [4.41, 7.724, 5.678], [0.564, 7.515, 6.51], [7.107, 8.608, 11.696], [9.622, 7.086, 5.882], [4.414, 2.258, 5.373], [3.251, 2.058, 11.199], [9.296, 1.451, 12.203], [1.221, 1.483, 8.995], [6.127, 2.892, 8.549], [3.434, 6.524, 6.16], [3.955, 0.922, 12.111], [3.928, 3.719, 7.496], [5.436, 10.142, 5.765], [4.317, 1.161, 7.714], [8.194, 6.815, 6.633], [3.628, 3.622, 5.907], [8.135, 2.38, 7.224], [1.553, 5.886, 19.001], [0.884, 2.815, 6.492], [3.536, 6.479, 7.769], [10.187, 1.498, 9.512], [1.424, 10.497, 6.571], [8.848, 4.271, 8.737], [2.868, 0.084, 5.834], [5.616, 8.594, 6.329], [9.567, 3.636, 11.071], [0.703, 9.109, 6.252], [8.657, 8.643, 12.193], [2.886, 3.383, 12.078], [4.797, 10.048, 10.082], [10.112, 3.799, 6.403], [4.182, 2.549, 9.993], [3.664, 6.4, 9.349], [1.507, 2.741, 8.008], [5.239, 6.466, 9.797], [7.096, 8.919, 10.093], [4.539, 9.955, 11.703], [2.785, 7.562, 10.07], [6.754, 8.598, 20.725], [1.235, 3.243, 18.504], [10.23, 0.578, 23.022], [8.482, 9.962, 22.735], [3.112, 9.792, 17.374], [6.73, 9.64, 24.547], [8.481, 7.238, 22.543], [8.478, 1.989, 22.536], [10.146, 4.758, 19.196], [6.366, 4.7, 16.989], [0.742, 8.249, 18.401], [4.979, 8.492, 24.124], [10.27, 8.629, 20.668], [5.009, 6.141, 18.985], [1.478, 8.494, 24.128], [1.478, 4.716, 22.738], [6.785, 3.362, 20.688], [4.979, 9.963, 22.732], [8.479, 3.24, 24.122], [8.479, 0.853, 18.973], [8.48, 4.713, 22.735], [8.235, 4.415, 15.425], [8.477, 7.457, 20.426], [3.23, 1.947, 24.491], [3.234, 7.198, 24.5], [5.038, 3.618, 19.006], [6.729, 5.827, 23.026], [3.095, 3.363, 20.572], [10.125, 10.02, 19.122], [8.433, 8.835, 18.915], [4.977, 4.715, 22.736], [6.726, 7.199, 24.495], [6.728, 1.948, 24.489], [3.254, 6.2, 20.913], [8.27, 9.971, 14.695], [4.975, 7.24, 22.54], [10.23, 6.06, 20.856], [4.977, 1.989, 22.535], [10.226, 1.946, 24.494], [1.479, 9.964, 22.735], [3.229, 0.578, 23.02], [1.476, 7.242, 22.545], [0.29, 1.024, 14.034], [8.502, 2.244, 20.415], [8.481, 8.492, 24.126], [1.498, 3.783, 16.602], [3.228, 9.64, 24.548], [1.476, 1.991, 22.538], [4.978, 3.24, 24.121], [10.231, 9.638, 24.551], [10.226, 7.196, 24.504], [1.389, 7.394, 20.397], [10.229, 5.83, 23.029], [1.474, 2.069, 20.382], [1.477, 3.242, 24.124], [6.731, 0.576, 23.02], [3.228, 5.83, 23.028], [6.793, 10.028, 19.22], [10.231, 0.822, 20.834], [8.493, 3.588, 18.828], [6.654, 0.838, 20.828], [6.771, 4.776, 19.166], [5.006, 7.502, 20.432], [4.974, 2.226, 20.452], [6.728, 4.388, 24.549], [8.518, 6.079, 18.942], [1.484, 1.922, 15.89], [3.33, 4.482, 17.247], [2.149, 6.885, 16.159], [10.228, 4.387, 24.551], [3.413, 4.883, 19.286], [3.227, 4.388, 24.551], [3.441, 8.838, 12.164], [6.922, 4.614, 15.762], [4.491, 3.972, 15.777], [0.507, 1.954, 14.977], [2.996, 8.669, 20.169], [3.425, 10.149, 18.971], [9.844, 10.323, 16.979], [1.583, 0.433, 19.074], [5.936, 4.614, 14.761], [6.729, 6.085, 20.854], [10.561, 5.187, 17.049], [4.805, 2.35, 16.009], [10.304, 3.337, 20.638], [3.282, 0.853, 20.868], [10.229, 3.168, 15.107], [8.232, 2.086, 15.817], [8.31, 0.234, 16.189], [5.042, 8.963, 18.99], [0.656, 7.043, 16.952], [5.019, 4.909, 11.893], [4.825, 0.897, 18.843], [2.978, 4.03, 14.883], [2.806, 6.18, 12.358], [10.09, 7.719, 15.843], [8.876, 3.224, 15.438], [10.266, 0.722, 12.809]]}, "run_times": ["melt and quench of 2 cells with the learned potential PET-MAD, 64 runs (170 atoms): 2,168 to 5,358 s each on 4 vCPUs (AMD EPYC, Intel Xeon).", "r²SCAN relaxation, 128 runs (170 atoms): 112 to 1,341 s each on 16 vCPUs (AMD EPYC, Intel Xeon).", "HSE06 single point, 4 runs (170 atoms): 652 to 922 s each on 16 vCPUs (AMD EPYC, Intel Xeon)."]}